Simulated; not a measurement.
{"formula": "Ti3Pd5", "space_group": "P4/mmm", "property": "surface energy and work function", "of": {"face": "(0 0 1)", "terminations": ["Pd, with Ti at 1.20 Å beneath it as cut", "Pd, with Ti at 1.37 Å beneath it as cut"]}, "method": {"name": "r²SCAN on a slab", "program": "dft", "known_error": "In our r²SCAN tests, work functions were 0.2 eV too low on average and up to 0.7 (37 faces of 16 crystals), and five elements' mean surface energies within 21% of measurement; compounds' are untested."}, "notes": ["The surface stress is rough: in our test on one face of a metal, it went from 0.8 to 1.9 N/m with the mesh and the thickness.", "The slab's two sides differ, so its energy and stress are their means, and any pair of numbers is in the order of the terminations.", "The slab is bare and stoichiometric. A learned potential (PET-OMat) chose its cut and starting positions, from which r²SCAN relaxed it, with its middle held. A reconstruction may have been missed, and no other thickness was tried."], "structure": {"cell": {"a": 3.279, "c": 11.428}, "sites": [["Ti", "1a", 0, 0, 0], ["Ti", "2h", 0.5, 0.5, 0.3629], ["Pd", "1b", 0, 0, 0.5], ["Pd", "2g", 0, 0, 0.2576], ["Pd", "2h", 0.5, 0.5, 0.1196]], "relaxed_in": "r²SCAN", "starting_structure": "a calculated one from the Materials Project", "slab": {"atoms": 8, "thickness_A": 11.4, "surface_cell": {"a": 3.28, "b": 3.28, "gamma": 90.0}}}, "values": {"mean_surface_energy_J_per_m2": 1.95, "work_function_eV": [4.81, 4.58], "mean_tensile_surface_stress_averaged_over_directions_N_per_m": 3.4, "outer_atoms_move_out_from_slab_middle_A": [{"Pd": 0.06}, {"Pd": -0.01}]}, "ground_state": {"method": "r²SCAN", "program": "dft", "energy_above_hull_meV_per_atom": 0, "magnetic_order": "none"}, "notes_on_the_results": {"notes": ["The cut breaks 37.2 Pd–Pd (2.80 Å) and 18.6 Ti–Pd (2.78 to 2.94 Å) bonds per nm², for the two new faces together."]}, "run_times": {"this_property": ["The learned potential PET-OMat, first guess at the structure, which DFT may not use (8 atoms): 7 s on 4 vCPUs (AMD EPYC).", "The learned potential PET-OMat, screening and relaxations of candidate slabs, 3 runs (at most 112 atoms): from 23 s (1 face) to 2.7 min (15 faces) on 16 vCPUs, summing to 3.7 min.", "r²SCAN relaxation in a fixed cell, 3 runs (cell with vacuum): from 5.0 min (40 atoms, 32 k-points, 4 steps) to 11 min (32 atoms, 44 k-points, 8 steps) on 16 vCPUs (Intel Xeon), summing to 24 min.", "r²SCAN relaxation in a fixed cell (8 atoms, 121 k-points, cell with vacuum, 3 steps): 31 s on 4 vCPUs (AMD EPYC).", "r²SCAN single point, 3 runs (cell with vacuum): from 90 s (40 atoms, 60 k-points) to 2.2 min (32 atoms, 85 k-points) on 16 vCPUs (AMD EPYC), summing to 5.3 min.", "r²SCAN single point, 4 runs (8 atoms): from 19 s (289 k-points, cell with vacuum) to 77 s (1,680 k-points) on 4 vCPUs (AMD EPYC), summing to 2.7 min.", "Together these used 9.0 vCPU-hours.", "These runs were for 4 cuts of its faces together."]}}